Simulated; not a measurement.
{"formula": "Sr5Te4S", "space_group": "I4/mmm", "property": "Seebeck coefficient against doping and temperature", "of": {"carriers": "holes"}, "method": {"name": "Boltzmann equation at a constant relaxation time, on r²SCAN's bands with spin–orbit coupling and without rVV10", "program": "The DFT code and BoltzTraP2 26.3.1", "known_error": "In our only tests with gaps over 1 eV in r²SCAN, on three oxides and TiCoSb, whose gaps reach 2.2 eV, it fell short of all 14 measured coefficients, typically by a third. Our checks add no k-points between the lines that a note describes, so a value can occasionally be off by several times what they show, above all where many bands cross near an edge, as in a supercell."}, "notes": ["Each mass is that of one parabolic band with as many holes and the same conductivity or Seebeck coefficient.", "The values without an axis are for grains of all orientations side by side.", "While one sign of carrier conducts, the coefficient depends on how the relaxation time changes with energy, and not on its length. The second set of values has scattering in proportion to the density of states, which in doped crystals missed measurements by more, nearly always falling short, and sometimes had the wrong sign.", "The highest power factor is sought among the dopings of 10¹⁷ to 10²¹ per cm³ that give the coefficient the carriers' own sign, and leave the Fermi level within 0.5 eV of the gap.", "Doping only moves the Fermi level in the static crystal's bands, which is crude at 10²¹ per cm³. Phonon drag and polarons are left out, and whether the crystal can be so doped or so heated isn't calculated.", "The remaining notes are on the crystal's structure and ground state.", "The gap in r²SCAN+rVV10 is typically 20 to 30% too narrow, by our tests.", "With spin–orbit coupling a gap in r²SCAN+rVV10 is usually too narrow, so it needn't be nearer the real one than the gap without."], "structure": {"cell": {"a": 4.643, "c": 32.65}, "sites": [["Sr", "2a", 0, 0, 0], ["Sr", "4e", 0, 0, 0.2001], ["Sr", "4e", 0, 0, 0.407], ["Te", "4e", 0, 0, 0.0985], ["Te", "4e", 0, 0, 0.3025], ["S", "2b", 0, 0, 0.5]], "relaxed_in": "r²SCAN+rVV10", "starting_structure": "a calculated one from the Alexandria database"}, "values": {"net_doping_per_cm3": [1e+18, 1e+19, 1e+20, 1e+21], "seebeck_coefficient_microvolt_per_K": {"300 K": [417, 226, 83, 30], "600 K": [520, 325, 154, 55], "900 K": [588, 392, 209, 81]}, "seebeck_coefficient_with_scattering_by_density_of_states_microvolt_per_K": {"300 K": [361, 174, 36, 12], "600 K": [454, 259, 88, 16], "900 K": [512, 316, 133, 23]}, "seebeck_coefficient_by_axis_microvolt_per_K": {"a": {"300 K": [417, 225, 76, 32], "600 K": [516, 320, 149, 59], "900 K": [585, 389, 208, 84]}, "c": {"300 K": [421, 244, 162, 1], "600 K": [580, 385, 195, 14], "900 K": [616, 418, 218, 41]}}, "conductivity_over_relaxation_time_1e18_per_ohm_m_s": {"300 K": [0.054, 0.52, 4.0, 25], "600 K": [0.043, 0.42, 3.6, 24], "900 K": [0.036, 0.35, 3.3, 23]}, "conductivity_over_relaxation_time_by_axis_1e18_per_ohm_m_s": {"a": {"300 K": [0.077, 0.74, 5.5, 34], "600 K": [0.059, 0.58, 4.9, 33], "900 K": [0.049, 0.48, 4.4, 32]}, "c": {"300 K": [0.0081, 0.074, 0.92, 5.5], "600 K": [0.0091, 0.092, 1.1, 5.5], "900 K": [0.0095, 0.095, 0.98, 5.3]}}, "undoped_seebeck_coefficient_microvolt_per_K": {"900 K": -397}, "undoped_seebeck_coefficient_with_scattering_by_density_of_states_microvolt_per_K": {"900 K": -182}, "undoped_seebeck_coefficient_by_axis_microvolt_per_K": {"a": {"900 K": -267}, "c": {"900 K": -894}}, "undoped_conductivity_over_relaxation_time_1e18_per_ohm_m_s": {"900 K": 7e-05}, "undoped_conductivity_over_relaxation_time_by_axis_1e18_per_ohm_m_s": {"a": {"900 K": 8.4e-05}, "c": {"900 K": 4.4e-05}}, "undoped_carriers_of_each_sign_per_cm3": {"900 K": 680000000000000.0}, "fermi_level_below_the_valence_band_top_eV": {"300 K": [-0.06, 0.0, 0.11, 0.39], "600 K": [-0.19, -0.06, 0.09, 0.38], "900 K": [-0.34, -0.16, 0.04, 0.37]}, "conductivity_mass_in_electron_masses": {"300 K": [0.52, 0.54, 0.71, 1.1], "600 K": [0.66, 0.67, 0.77, 1.2], "900 K": [0.79, 0.79, 0.86, 1.2]}, "seebeck_mass_in_electron_masses": {"300 K": [0.55, 0.56, 0.62, 0.99], "600 K": [0.62, 0.62, 0.68, 0.93], "900 K": [0.69, 0.7, 0.74, 0.94]}, "highest_power_factor_over_relaxation_time_1e10_W_per_m_K2_s": {"300 K": 3.0, "600 K": 8.9, "900 K": 17}, "doping_at_that_power_factor_per_cm3": {"300 K": 3e+19, "600 K": 2e+20, "900 K": 4e+20}, "seebeck_coefficient_at_that_power_factor_microvolt_per_K": {"300 K": 155, "600 K": 118, "900 K": 126}, "gap_of_these_bands_eV": 1.83}, "ground_state": {"method": "r²SCAN+rVV10", "program": "dft", "energy_above_hull_meV_per_atom": 44, "magnetic_order": "none"}, "notes_on_the_results": {"notes": ["The bands have a gap of 1.83 eV, against a gap of 2.09 eV without spin–orbit coupling.", "The sums count the calculated bands' states within 1.2 eV of the band edges, with BoltzTraP2's limit on the Fermi function's argument (fd._FD_XMAX) set to 60. For the second set, our script finds the mean squared velocity at each energy in bins of 0.005 meV, on up to eight randomly shifted k-meshes.", "BoltzTraP2 interpolated the bands from 464 k-points that symmetry leaves distinct, and misses further points near the edges by about 1 meV. The crystal's lattice planes lie up to 16.3 Å apart, so each k-point near a band edge was put on a line of 16 across the zone, at right angles to those planes. As a check, the sums were repeated with lines of half as many, and with a Fourier series that is smoother from one line to the next, each time with other random shifts. That changes the given tables of Seebeck coefficients and conductivities by 4% or less, with a coefficient's size taken as at least 86 μV/K and at most 500.", "The undoped values hang on the gap, and the coefficient above all on the assumption that electrons and holes have the same relaxation time. At 900 K they hold only for a perfect crystal, since a real one's defects can outnumber so few carriers. At 300 and 600 K so few carriers cross the gap that they aren't given."]}, "run_times": {"this_property": ["r²SCAN single point, 2 runs (10 atoms): 11 s (25 k-points) and 12 s (128 k-points) on 4 vCPUs (AMD EPYC).", "r²SCAN single point with band energies, 2 runs (10 atoms, 25 k-points): 10 s (bands at 17 k-points) and 18 s (bands at 49 k-points) on 4 vCPUs (AMD EPYC).", "r²SCAN+SOC single point with band energies, 4 runs (10 atoms, 25 k-points): from 7 s (bands at 17 k-points) to 57 s (bands at 77 k-points) on 16 vCPUs, summing to 1.7 min.", "r²SCAN+SOC single point with band energies, 2 runs (10 atoms, 25 k-points): 54 s (bands at 161 k-points) and 87 s (bands at 160 k-points) on 16 vCPUs (Intel Xeon).", "BoltzTraP2, band interpolation and Boltzmann transport, 3 runs (10 atoms, 14 bands): from 17 s (273 irreducible k-points) to 20 s (464 irreducible k-points) on 4 vCPUs (AMD EPYC), summing to 55 s.", "Together these used 72 vCPU-minutes."]}}